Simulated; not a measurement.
{"formula": "SrNi2Sn", "space_group": "R-3m", "property": "plasma frequency and Fermi velocity", "method": {"name": "r²SCAN", "program": "The DFT code and BoltzTraP2 26.3.1", "known_error": "In our tests on 28 metals, its plasma frequencies missed the measured ones by 13% in the median and were mostly too high, most of all in the magnets Fe and FeSn, at 1.7 and 2.6 times the measured."}, "notes": ["BoltzTraP2 interpolated the bands from 264 irreducible k-points. The sums over the Fermi surface are at 300 K, without spin–orbit coupling. The plasma frequency is Drude's, unscreened. All electrons are taken to have one mean free path λ, which isn't calculated. Correlations that make electrons heavier are left out."], "structure": {"cell": {"a": 4.349, "c": 15.788}, "sites": [["Sr", "3a", 0, 0, 0], ["Ni", "6c", 0, 0, 0.1867], ["Sn", "3b", 0, 0, 0.5]], "relaxed_in": "r²SCAN", "starting_structure": "a calculated one from the Alexandria database"}, "values": {"plasma_frequency_eV": 5.02, "rms_fermi_velocity_1e5_m_per_s": 6.13, "resistivity_times_mean_free_path_1e-16_ohm_m2": 12.5, "lowest_plasma_frequency_eV": 2.15, "highest_plasma_frequency_eV": 5.96, "resistivity_times_mean_free_path_along_best_axis_1e-16_ohm_m2": 9.03, "resistivity_times_mean_free_path_along_worst_axis_1e-16_ohm_m2": 53.3}, "ground_state": {"method": "r²SCAN", "program": "dft", "energy_above_hull_meV_per_atom": 76, "magnetic_order": "none"}, "notes_on_the_results": {"notes": ["The plasma frequency is 5.96 eV in the ab plane and 2.15 along c, with a root mean square of 5.02. On their own k-mesh, these sums have 0.55 states per eV and atom at the Fermi level.", "The resistivity times λ is 9.03 × 10⁻¹⁶ Ω m² in the ab plane and 53.3 along c, with a harmonic mean of 12.5."]}, "run_times": {"this_property": ["r²SCAN single point with band energies, 3 runs (4 atoms, 675 k-points): from 12 s (bands at 101 k-points) to 23 s (bands at 320 k-points) on 4 vCPUs (AMD EPYC), summing to 52 s.", "BoltzTraP2, band interpolation and Boltzmann transport, 2 runs (4 atoms, 4 bands): 5 s (101 irreducible k-points) and 5 s (264 irreducible k-points) on 4 vCPUs (AMD EPYC).", "Together these used 4.1 vCPU-minutes."]}}